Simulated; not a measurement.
{"formula": "MgAsS3", "space_group": "C2/m", "property": "one free layer's structure and bands, and the energy to peel it off the crystal", "method": {"name": "r²SCAN+rVV10, with HSE06 for the gap that is marked so", "program": "dft", "known_error": "In our tests its exfoliation energies lay within the wide scatter of measurements for three crystals and 35% under the one measurement for a fourth, the gaps of 11 monolayers were on average a fifth narrower than tunnelling spectra give on a substrate (which itself narrows them), and the ionisation energies of three dichalcogenides were within 0.15 eV of the usual values on a substrate, so that with the narrow gaps their affinities came out 0.4 to 0.6 eV too large, while wide-gap BN's ionisation energy was 1.5 eV too small. Those tests were all without HSE06."}, "notes": ["The layer's values leave out spin–orbit coupling.", "The layer was relaxed with about 14 Å of vacuum between its images, keeping its symmetry, and wasn't tested for distortions or unstable vibrations. Its cell is converged to about 0.3% by its stress, with any steps made between relaxations in fixed cells.", "The space group and the ground state are the bulk crystal's, as are the sizes of the errors in the later notes, though their warnings about the method hold for the layer too.", "The remaining notes are on the crystal's structure and ground state.", "The gap in r²SCAN+rVV10 is typically 20 to 30% too narrow, by our tests."], "caution": "Some of these results are doubtful; see the notes after them.", "structure": {"free_layer": {"layer_group_in_its_standard_setting": "p-31m", "cell": {"a": 6.189, "b": 6.189, "gamma": 120.0}, "columns": ["element", "x", "y", "height_Å"], "atoms": [["Mg", 0.3333, 0.6667, 0.0], ["Mg", 0.6667, 0.3333, 0.0], ["As", 0.0, 0.0, -1.191], ["As", 0.0, 0.0, 1.191], ["S", 0.0, 0.3403, -1.665], ["S", 0.3403, 0.0, -1.665], ["S", 0.6597, 0.6596, -1.665], ["S", 0.0, 0.6596, 1.665], ["S", 0.3403, 0.3403, 1.665], ["S", 0.6597, 0.0, 1.665]], "relaxed_in": "r²SCAN+rVV10"}, "bulk_crystal": {"cell": {"a": 6.188, "b": 10.721, "c": 6.894, "beta": 107.61}, "sites": [["Mg", "4g", 0, 0.1672, 0], ["As", "4i", 0.4372, 0, 0.8184], ["S", "4i", 0.2453, 0, 0.2529], ["S", "8j", 0.2565, 0.3296, 0.2528]], "relaxed_in": "r²SCAN+rVV10", "starting_structure": "a calculated one from the Alexandria database"}}, "values": {"exfoliation_energy_meV_per_Å2": 15.7, "exfoliation_energy_meV_per_atom": 52, "layer_band_gap_eV": 2.56, "layer_gap_is_direct": true, "layer_valence_top_at": "K", "layer_conduction_bottom_at": "K", "layer_band_gap_hse06_eV": 3.33, "layer_ionisation_energy_eV": 6.96, "layer_electron_affinity_eV": 4.4, "layer_magnetic_order": "none", "layer_thickness_between_outermost_nuclei_Å": 3.33, "layer_strain_when_freed_percent": 0.0, "layer_spacing_in_the_crystal_Å": 6.57, "shortest_contact_between_layers_Å": 3.72}, "ground_state": {"method": "r²SCAN+rVV10", "program": "dft", "energy_above_hull_meV_per_atom": 66, "magnetic_order": "none"}, "notes_on_the_results": {"notes": ["Where the edges lie is less sure than the gap, since other valleys may come close.", "In HSE06, by the DFT code, at the same positions and without spin–orbit coupling, the layer's gap is 3.33 eV, direct or nearly so. The crystal's gap in HSE06 is 3.17 eV.", "The shortest contact between the crystal's layers is As–S, which may be partly a chemical bond, unlike those in the van der Waals crystals of our tests."]}, "run_times": {"this_property": ["r²SCAN+rVV10 single point, 8 runs (10 atoms): from 7 s to 12 s (both of those: 80 k-points) on 4 vCPUs (AMD EPYC), summing to 76 s.", "r²SCAN+rVV10 relaxation in a fixed cell (10 atoms, 16 k-points, cell with vacuum, 4 steps): 11 s on 4 vCPUs (AMD EPYC).", "r²SCAN+rVV10 single point with band energies, 2 runs (10 atoms, 16 k-points, cell with vacuum): 11 s (bands at 14 k-points) and 14 s (bands at 18 k-points) on 4 vCPUs (AMD EPYC).", "HSE06 single point with band energies (10 atoms, 32 k-points, bands at 4 k-points, cell with vacuum): 26 s on 32 vCPUs (AMD EPYC).", "HSE06 single point with band energies (10 atoms, 45 k-points, bands at 8 k-points): 12 s on 16 vCPUs (AMD EPYC).", "Together these used 25 vCPU-minutes."]}}